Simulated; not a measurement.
{"step": "Sc(Me-amd)Cp2* → Sc(CH3NC(CH3)NCH2)Cp2* + H*", "covered_by": "CH3*, 14 in the cell, or 6.9 a nm²", "abbreviations": {"Me-amd": "N,N'-dimethylacetamidinate, C4H9N2", "Cp": "cyclopentadienyl, C5H5"}, "face": "Al₃Sc(111)", "about": "Part of a network of reactions for the thermal atomic layer deposition of Al3Sc on itself. The slab was cut from the crystal at rev-vdW-DF2's lattice (a = 4.094 Å), and is 7.3 Å thick, with its lowest 50% of atoms held and Al and Sc outermost. In rev-vdW-DF2 it had the lowest surface energy of 9 endings of 5 low-index faces that aren't polar, each in its smallest cell, at chemical potentials midway between those of the film's equilibria with its two neighbouring solids. In rev-vdW-DF2's tests of this slab with Cl, CO and an adatom, a finer k-mesh than the energies' moved an energy of adsorption by up to 0.03 eV (2.3%), a wider cell (where the site was the same) by 0.04 eV (2.8%), and more held layers by 0.11 eV (7.6%), where the percentages are of those energies' mean size.", "method": "Plane-wave PAW DFT in our DFT code. rev-vdW-DF2 made the structures and vibrations, from starts that learned potentials proposed, and r²SCAN+rVV10, optB88-vdW and RPBE are single points on those structures. optB88-vdW is close kin to rev-vdW-DF2, so their agreement shows little. RPBE has no dispersion, so it binds large fragments too weakly, to the slab and to each other. A star marks what is adsorbed. Energies are electronic, with no zero-point energy unless they say so. PET-MAD ran with D3 dispersion. The slab is Al84Sc28, with its lowest 56 atoms held, in a cell of 2.03 nm² by 30 Å, with a dipole correction. Its k-mesh is 2×2 shifted for structures and 2×2 shifted for energies, which are extrapolated from a Gaussian smearing of 0.2 eV. Each energy had a search for lower electronic states. rev-vdW-DF2's also tested for a magnet, and the other methods have spin only where it found one. In a bond or a structure the slab's atoms are marked (s) and the layer's (l), and z is from the slab's highest atom under the layer alone. Atoms count as bonded within 1.22 times the sum of their covalent radii plus 0.1 Å, and hollows of different stacking aren't told apart. Wavenumbers are with the slab held still, so by the reduced mass the stretch of a bond to one of its atoms is too low, by up to about half where that atom is much the lighter. The layer is held still too, so the stretch of a heavy atom's bond to one of its light atoms can be several times too low. The layer's copies are spectators, and whatever the equation names is added to them. Every structure has that same count, which stay whole on the slab but are arranged anew, and its energy is taken against the layer alone, as its own search arranged it, which needn't be the lowest way. What is added can squeeze the spectators into the rest of a small cell, which can cost more than on a wide face at this coverage. Only a metal atom that is added, bare or in a complex, may bond to spectators, and not if one of its ligands is their like. Any other bond to one counts as another species, and so as another step. Whether such a layer would form, or last at a process's temperature, isn't tested here. Each reactant and product is at its lowest found, in a cell of its own with the whole layer. But Sc(Me-amd)Cp2* was sought by landing the free molecule, so a lower form may lie behind a barrier. A path may pass through such a form, and the values still count from the given one.", "the_layer_alone_in_rev-vdW-DF2": {"copies_by_their_bonds": {"C to 1 Al and 1 Sc": 14}}, "search": "The learned potential PET-MAD began 18 scans and 40 guesses with the bonds half made, tried tops in 64 further arrangements of the spectators, and refined the lowest. A further search put DFT's top on the clean face among the spectators. DFT tried only the lowest few paths, and a lower one may exist. Moves between sites, of the spectators too, are taken to be faster than the step.", "known_errors": ["Against 15 barriers of small molecules on Ru, Rh, Ir and NiAl, derived from measurements (three are those of functionals that match molecular beams, one of them RPBE), the mean absolute error was 0.41 eV (46% of the mean size) in rev-vdW-DF2, 0.50 (55%) in r²SCAN+rVV10, 0.35 (39%) in optB88-vdW and 0.16 (18%) in RPBE. On average rev-vdW-DF2 put the 7 from the gas 0.56 eV (77%) too low, the 5 splittings on the surface 0.29 eV (31%) too low and the 3 recombinations 0.28 eV (22%) too high. In rev-vdW-DF2, 29 differences between them of over 0.2 eV (0.87 on average) were 58% off, and 86% had the right sign. So rev-vdW-DF2 missed our pass mark (0.2 eV and 25%, with differences under 50% off and 85% right in sign). RPBE met it. Trends between faces are barely tested. No measured case had a halogen, a precursor or a large ligand, or was on Mo or a silicide.", "In all 26 whole reactions that were checked against tabulated enthalpies (of metal halides, carbonyls and RuO₄), all four methods put the way from the gaseous precursor to the film too far uphill, by a mean 1.6 to 1.9 eV a molecule (47% to 57% of the mean size). Their spread doesn't show this error, and how it's shared among the steps is unknown.", "That check is of clean faces. Among spectators only two values were checked, water's binding among O on Ru and CO's barrier to burning among O on Rh (with 0.44 of a layer, against the measured 0.5), and the mean absolute error was 0.18 eV (20% of the mean size) in rev-vdW-DF2, 0.33 (37%) in r²SCAN+rVV10, 0.18 (21%) in optB88-vdW and 0.27 (30%) in RPBE. These are too few for a pass.", "A lower arrangement may exist. A fragment that is no step's reactant has seldom had such a start.", "Of 161 random states and tops on covered faces, a search twice as long from another seed found one lower by over 0.1 eV for 29 (18%), by 1.12 eV at most, and only a higher one for 25. It found one for 1 of the 2 that had none.", "In 14 random cases with no spin in the narrower cells, VASP's r²SCAN+rVV10 gave the saddles' heights over their two ends within 0.008 eV of this program's on average (1.0% of their mean size), and 0.04 eV at worst."], "outcome": "The top is a saddle that was converged on DFT's forces, with a negative curvature along its mode. DFT relaxations from its two sides gave the structures before and after it. Those could stop at 0.05 eV/Å, so either may be a shelf and no true minimum.", "top_above_the_reactants_eV": {"covered": {"rev-vdW-DF2": 1.76, "r²SCAN+rVV10": 1.86, "optB88-vdW": 1.78, "RPBE": 2.19, "range": "0.43 eV, 23% of their mean size (0.10 eV without RPBE)"}, "clean": {"rev-vdW-DF2": 1.26, "r²SCAN+rVV10": 1.34, "optB88-vdW": 1.22, "RPBE": 1.27}}, "top_above_the_free_molecule_eV": {"covered": {"rev-vdW-DF2": 1.08, "r²SCAN+rVV10": 1.14, "optB88-vdW": 0.84, "RPBE": 2.62, "range": "1.78 eV, 125% of their mean size (0.30 eV without RPBE)", "signs": "agree"}, "clean": {"rev-vdW-DF2": 0.01, "r²SCAN+rVV10": 0.04, "optB88-vdW": -0.1, "RPBE": 1.41}}, "rise_of_the_top_from_the_clean_face_eV": {"rev-vdW-DF2": 1.07, "r²SCAN+rVV10": 1.1, "optB88-vdW": 0.94, "RPBE": 1.21, "range": "0.27 eV, 25% of their mean size (0.16 eV without RPBE)", "signs": "agree"}, "rates": {"about": "By transition-state theory, at kT/h over the highest in free energy of the top and the two sides, with no tunnelling, diffusion or count of equivalent paths. Where two fragments meet, a constant is per site, and is to be multiplied by both coverages. The adsorbate's atoms vibrate harmonically on a rigid slab, with imaginary modes and those under 50 cm⁻¹ raised to that, which understates the entropy of what is loosely bound. They leave out the layer's own vibrations and the entropy of its arrangements. The products apart have no energy here, so no rise to them is counted.", "°C": [200, 300, 400], "forward": {"rev-vdW-DF2_zero_point_change_to_the_top_eV": -0.18, "rev-vdW-DF2_prefactor_over_the_top_at_300_°C_per_s": "7.2e+11", "log10_rate_constant_per_s": {"rev-vdW-DF2": [-5.0, -2.0, 0.1], "r²SCAN+rVV10": [-6.1, -2.9, -0.7], "optB88-vdW": [-5.2, -2.2, -0.1], "RPBE": [-9.6, -5.8, -3.1], "range": [4.6, 3.8, 3.2], "range_without_RPBE": [1.1, 0.9, 0.8]}}, "from_the_gas": {"about": "Of an ideal gas that is trapped at every collision, and then either leaves or takes this step, on 15 sites a nm². It assumes a free way to where the path begins, which may be a ready hole in the layer, so the real chance may be orders of magnitude lower.", "collisions_per_site_and_s_at_10_Pa": [5000.0, 4500.0, 4200.0], "log10_chance_per_collision_if_the_way_in_is_free": {"rev-vdW-DF2": [-17.4, -15.5, -14.1], "r²SCAN+rVV10": [-18.1, -16.1, -14.6], "optB88-vdW": [-15.0, -13.5, -12.4], "RPBE": [-33.8, -29.1, -25.7], "range": [18.8, 15.6, 13.3], "range_without_RPBE": [3.1, 2.6, 2.2]}}}, "in_rev-vdW-DF2": {"apart": {"Sc(Me-amd)Cp2*": "it lies clear of the slab"}, "along_the_path": {"before": {"eV_against_the_top_on_the_structures_mesh": -1.67, "parting_C2–H4_Å": 1.11, "bonded": "it lies clear of the slab"}, "top": {"eV_against_the_top_on_the_structures_mesh": 0.0, "parting_C2–H4_Å": 1.88, "bonded": "H to 1 Al and 1 Sc"}, "after": {"eV_against_the_top_on_the_structures_mesh": -0.3, "parting_C2–H4_Å": 3.04, "bonded": "H to 1 Al and 1 Sc"}}, "at_the_top": {"bonds_to_the_slab_Å": {"H4–Al(s)": [1.97], "H4–Sc(s)": [2.25]}, "own_bonds_Å": {"Sc1–N6": 2.29, "C2–N6": 1.36, "Sc1–C7": 2.69, "N6–C7": 1.36, "C7–C8": 1.5, "Sc1–N12": 2.2, "C7–N12": 1.32, "N12–C13": 1.44, "Sc1–C17": 2.5, "Sc1–C19": 2.48, "C17–C19": 1.42, "Sc1–C21": 2.5, "C19–C21": 1.42, "Sc1–C23": 2.5, "C21–C23": 1.42, "Sc1–C25": 2.52, "C17–C25": 1.41, "C23–C25": 1.42, "Sc1–C27": 2.51, "Sc1–C29": 2.51, "C27–C29": 1.42, "Sc1–C31": 2.51, "C29–C31": 1.42, "Sc1–C33": 2.5, "C31–C33": 1.42, "Sc1–C35": 2.51, "C27–C35": 1.42, "C33–C35": 1.42}, "bader_charge_e": -0.41, "bader_charges_e": {"Sc1": 1.77, "C2": 0.4, "N6": -1.23, "C7": 0.97, "C8": 0.0, "N12": -1.19, "C13": 0.37, "C17": -0.13, "C19": -0.16, "C21": -0.13, "C23": -0.17, "C25": -0.13, "C27": -0.13, "C29": -0.13, "C31": -0.15, "C33": -0.15, "C35": -0.16}, "work_function_eV": {"the_layer_alone": 3.52, "with_it": 3.12}, "wavenumbers_cm-1": "830i 21 27 32 39 51 74 82 86 89 102 114 127 140 141 186 207 220 231 233 240 249 289 297 341 349 360 374 492 554 570 601 604 606 609 616 722 756 760 766 770 772 783 793 832 833 834 835 864 871 874 875 878 952 997 1002 1005 1009 1009 1011 1048 1051 1052 1060 1075 1097 1121 1126 1129 1181 1248 1249 1261 1346 1356 1361 1364 1365 1368 1396 1412 1427 1428 1430 1431 1433 1443 1449 1454 1523 2887 2923 2933 3004 3007 3013 3059 3115 3118 3120 3125 3132 3135 3137 3139 3143 3150 3151", "to_the_nearest_spectators_Å": ["H3–H(l) 1.80", "H5–H(l) 1.98", "H3–H(l) 1.99"], "structure_Å": "Sc1 0.00 0.00 5.74; C2 0.14 2.46 3.33; H3 1.05 2.02 2.93; H4 -0.30 2.46 1.50; H5 0.12 3.55 3.38; N6 -0.45 1.75 4.33; C7 -1.25 2.33 5.26; C8 -1.72 3.75 5.15; H9 -2.47 3.99 5.91; H10 -2.14 3.95 4.15; H11 -0.86 4.44 5.28; N12 -1.46 1.55 6.31; C13 -2.24 1.97 7.44; H14 -2.31 1.15 8.16; H15 -1.80 2.83 7.97; H16 -3.27 2.25 7.16; C17 1.50 1.42 7.16; H18 1.08 2.29 7.66; C19 1.55 0.10 7.67; H20 1.19 -0.22 8.65; C21 2.19 -0.72 6.71; H22 2.39 -1.78 6.81; C23 2.50 0.08 5.58; H24 2.98 -0.25 4.67; C25 2.08 1.41 5.87; H26 2.19 2.27 5.20; C27 -2.04 -1.30 5.08; H28 -2.84 -0.77 4.57; C29 -1.90 -1.47 6.48; H30 -2.58 -1.09 7.24; C31 -0.71 -2.19 6.72; H32 -0.32 -2.48 7.70; C33 -0.11 -2.48 5.47; H34 0.81 -3.04 5.30; C35 -0.94 -1.94 4.46; H36 -0.76 -2.02 3.39; Sc(s) -1.42 3.80 0.08; Al(s) 0.73 2.06 -0.13; H(l) 2.76 2.33 2.47; H(l) -0.93 4.68 2.13; H(l) 0.67 0.15 2.39"}}, "notes": ["Sc(Me-amd)Cp2* is bound differently on the clean face (C to 1 Sc (×5)), so the two faces' values are of unlike states.", "In RPBE the reactant lies above the free molecule at this structure, so barriers and rates from that state mean little there."], "run_times": ["a search for a fragment's layers with the learned potential PET-MAD (224 atoms): 5,656 s on 16 vCPUs (AMD EPYC).", "anneals by molecular dynamics, and relaxations with a learned potential, and not DFT (168 atoms): 98 s on one shared H100.", "relaxations with a learned potential, and not DFT (168 atoms): 2 s on one shared H100.", "rev-vdW-DF2 relaxation of a slab in our DFT code, 4 runs (168 atoms): 112 to 156 s each on 16 vCPUs (AMD EPYC, Intel Xeon).", "rev-vdW-DF2 single point on a slab in our DFT code, with a search for lower electronic states, 4 runs (168 to 204 atoms): 53 to 630 s each on 16 vCPUs (AMD EPYC, Intel Xeon).", "a search for a fragment's poses with the learned potential PET-MAD (148 atoms): 2,035 s on 16 vCPUs (AMD EPYC).", "a search for a step's saddles with the learned potential PET-MAD, 3 runs (148 to 204 atoms): 1,645 to 4,322 s each on 16 vCPUs (AMD EPYC, Intel Xeon).", "a search for a fragment's poses among spectators with the learned potential PET-MAD (204 atoms): 1,320 s on 16 vCPUs (AMD EPYC).", "rev-vdW-DF2 search for a saddle and its ends in our DFT code, with the learned potential PET-MAD choosing the steps, 3 runs (204 atoms): 1,061 to 1,829 s each on 16 vCPUs (AMD EPYC).", "r²SCAN+rVV10 single point on a slab in our DFT code, with a search for lower electronic states, 2 runs (168 to 204 atoms): 235 to 460 s each on 16 vCPUs (Intel Xeon).", "optB88-vdW single point on a slab in our DFT code, with a search for lower electronic states, 2 runs (168 to 204 atoms): 75 to 184 s each on 16 vCPUs (Intel Xeon).", "RPBE single point on a slab in our DFT code, with a search for lower electronic states, 2 runs (168 to 204 atoms): 68 to 85 s each on 16 vCPUs (AMD EPYC, Intel Xeon).", "rev-vdW-DF2 force constants of an adsorbate by finite differences in our DFT code, 6 runs (204 atoms): 1,014 to 2,632 s each on 16 vCPUs (AMD EPYC, Intel Xeon)."]}